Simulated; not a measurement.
{"formula": "La2Pt8Sb", "space_group": "Amm2", "property": "plasma frequency and Fermi velocity", "method": {"name": "r²SCAN", "program": "The DFT code and BoltzTraP2 26.3.1", "known_error": "In our tests on 28 metals, its plasma frequencies missed the measured ones by 13% in the median and were mostly too high, most of all in the magnets Fe and FeSn, at 1.7 and 2.6 times the measured."}, "notes": ["BoltzTraP2 interpolated the bands from 2958 irreducible k-points. The sums over the Fermi surface are at 300 K, without spin–orbit coupling. The plasma frequency is Drude's, unscreened. All electrons are taken to have one mean free path λ, which isn't calculated. Correlations that make electrons heavier are left out."], "structure": {"cell": {"a": 4.325, "b": 18.066, "c": 5.603}, "sites": [["La", "4d", 0, 0.1289, 0], ["Pt", "2a", 0, 0, 0.447], ["Pt", "2b", 0.5, 0, 0.1474], ["Pt", "4d", 0, 0.2042, 0.4848], ["Pt", "4e", 0.5, 0.118, 0.462], ["Pt", "4e", 0.5, 0.2487, 0.7306], ["Sb", "2b", 0.5, 0, 0.7097]], "relaxed_in": "r²SCAN", "starting_structure": "a calculated one from the Open Quantum Materials Database"}, "values": {"plasma_frequency_eV": 3.31, "rms_fermi_velocity_1e5_m_per_s": 4.16, "resistivity_times_mean_free_path_1e-16_ohm_m2": 20.2, "lowest_plasma_frequency_eV": 2.61, "highest_plasma_frequency_eV": 3.92, "resistivity_times_mean_free_path_along_best_axis_1e-16_ohm_m2": 14.8, "resistivity_times_mean_free_path_along_worst_axis_1e-16_ohm_m2": 29.6}, "ground_state": {"method": "r²SCAN", "program": "dft", "energy_above_hull_meV_per_atom": 6, "magnetic_order": "none"}, "notes_on_the_results": {"notes": ["The plasma frequency is 3.92 eV along a, 3.28 along c and 2.61 along b, with a root mean square of 3.31. On their own k-mesh, these sums have 0.48 states per eV and atom at the Fermi level.", "The resistivity times λ is 14.8 × 10⁻¹⁶ Ω m² along a, 21.0 along c and 29.6 along b, with a harmonic mean of 20.2."]}, "run_times": {"this_property": ["r²SCAN single point with band energies, 12 runs (11 atoms, 240 k-points): from 17 s (bands at 68 k-points) to 73 s (bands at 986 k-points) on 16 vCPUs (AMD EPYC), summing to 8.6 min.", "BoltzTraP2, band interpolation and Boltzmann transport, 5 runs (11 atoms, 6 bands): from 3 s (68 irreducible k-points) to 61 s (2,958 irreducible k-points) on 4 vCPUs (AMD EPYC), summing to 81 s.", "Together these used 2.4 vCPU-hours."]}}